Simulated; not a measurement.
{"formula": "KPtPS4", "space_group": "I4/mcm", "property": "band gap", "method": {"name": "HSE06, without phonons or spin–orbit coupling, but for the values that name the coupling", "program": "dft", "known_error": "In our tests on nine compounds of Pd, Pt or Ir without moments, none an oxide, fluoride or chloride, HSE06 missed the measured gap by 0.3 eV on average, either way."}, "notes": ["The change that spin–orbit coupling makes to the gap is from HSE06 made self-consistent with it.", "Coordinates of k are in the reciprocal axes of the conventional cell."], "structure": {"cell": {"a": 7.72, "c": 12.427}, "sites": [["K", "4a", 0, 0, 0.25], ["Pt", "4d", 0, 0.5, 0], ["P", "4b", 0, 0.5, 0.25], ["S", "16l", 0.1414, 0.6414, 0.14]], "relaxed_in": "r²SCAN+rVV10", "starting_structure": "a calculated one, made by putting other elements into a structure from the Materials Project or the Crystallography Open Database and relaxing it with the learned potential PET-OMat"}, "values": {"band_gap_eV": 2.79, "gap_type": "indirect", "valence_top_at": "zone-boundary point k = (0, 0, 1)", "conduction_bottom_at": "zone-boundary point k = (0.5, 0.5, 0)", "least_direct_gap_eV": 2.98, "least_direct_gap_at": "zone-boundary point k = (0.5, 0.5, 0)", "band_gap_with_spin_orbit_eV": 2.78, "least_direct_gap_with_spin_orbit_eV": 2.94}, "ground_state": {"method": "r²SCAN+rVV10", "program": "dft", "energy_above_hull_meV_per_atom": 29, "band_gap_eV": 1.86, "band_gap_with_spin_orbit_eV": 1.84, "magnetic_order": "none"}, "run_times": {"this_property": ["HSE06 single point with band energies (14 atoms, 3×3×3 k-mesh, bands at 4 k-points): 17 s on 16 vCPUs (Intel Xeon).", "HSE06 single point (14 atoms, 16 k-points): 15 s on 16 vCPUs (Intel Xeon).", "HSE06+SOC single point (14 atoms, 16 k-points): 47 s on 16 vCPUs (AMD EPYC).", "Together these used 21 vCPU-minutes."]}}